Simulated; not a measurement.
{"what": "The passage of one Y atom through monolayer 1H-NbS₂ with one S vacancy in the upper face.", "series": ["Metals through monolayer 1H-NbS₂ with one S vacancy in the upper face (the metal changes)", "Y through openings in monolayer 1H-NbS₂ (the opening changes)", "Y through sheets with one chalcogen vacancy in the upper face (the sheet changes)"], "method": "Plane-wave PAW DFT in our DFT code, with a smooth cutoff about 330 eV, Gaussian smearing of 0.1 eV, a dipole correction and a search for lower electronic states at each minimum and top. Structures, and every value that names no other method, are from rev-vdW-DF2 on a shifted 2×2 k-mesh, at its own lattice constant. The values of r²SCAN+rVV10, RPBE are single points at those structures, and not their own minima or saddles. RPBE has no dispersion. In our tests r²SCAN+rVV10 made cells of this sheet magnetic with no guest, which is probably false and makes that method's values noisy. Each value under energies includes the change that rev-vdW-DF2 gave on a shifted 4×4 k-mesh. The periodic cell is neutral, with one guest, and the sheet free-standing, with no substrate, metal film or field. Energies are static, with no zero-point or thermal terms, and with collinear spin and no spin–orbit coupling.", "search": "The learned potential PET-MAD-S 1.6 proposed the structures: it dropped the atom on up to ten spots of each face (or of one, where they're alike) and put it at 16 random places in the sheet, all within 2.5 Å of the defect's middle, and relaxed 14 ways through, of which 2 had their minima relaxed in DFT. The minima and tops given here were then relaxed in rev-vdW-DF2, with every atom free and the cell fixed, the tops by a climbing elastic band. The atom was also dropped into the widest channel in rev-vdW-DF2 itself. The path is the lowest over all those hops, which may be joined through copies by symmetry. Hops that looked far lower than the highest weren't climbed. No path was tried on which the atom stays behind in place of one of the sheet's, so a lower route may exist. The landings and the path were chosen on the coarser k-mesh. In choosing the deepest minimum, one more within 0.15 eV of the lowest was also compared on the finer one.", "lab_check": "The barriers are unchecked, as we found no measured one for a metal's passage through a known opening. Against related measurements, mostly on supported sheets or bulk crystals, r²SCAN+rVV10 missed two of our marks. Taking a top under the free atom's energy plus 0.3 eV as passable, it gave 4 of 5 reported outcomes (3 of them inferred with DFT's help), but not the only one that was blocked, Au at bilayer silica. For K on graphene it gave a binding 46% (0.46 eV) stronger, and a height just over 7% lower, than those on graphite, against marks of 25% and 7%. It met our marks on 6 bond lengths in graphene's holes (1.2% off on average; 4 are EXAFS fits of N-doped carbon powders) and on adatoms' sites and magnetism (5 of 6 right, but not Co's site).", "known_errors": "The search can miss a lower path or minimum. A second one, with other random starts and twice the effort, moved 5 of 58 random cases' barriers by over 0.1 eV: one down by 0.4 eV (53%), and four up by 8 to 14%. Another learned potential led DFT to a barrier over 0.1 eV lower in 2 of 27 (by 4 to 5%), and to such a deeper minimum in 1 of 28 (by 7% of its binding). Cells about twice as large moved 10 barriers by 0.05 eV on average (1.5% of their mean, but 45% of the smallest), and their binding energies by up to 7%, though the cases that depend most on the k-mesh weren't among them. In 4 cases VASP, on the same structures, differed by up to 0.02 eV in the barrier (at most 8%) and up to 0.13 eV in the binding energy (29% of that one).", "definitions": "A minimum counts if the guest has pulled none of the sheet's atoms from its place and lies within 3.3 Å of the defect's axis, or else only where no other was found. A landing is the lowest such one that an atom dropped from that side relaxed into, which can lie within the sheet, or at which the proposed paths stopped at over 2.1 Å from the middle on that side, if the way from there has the same top. A barrier is the path's top over that landing, so it leaves out the energy to get away again afterwards. The binding energy is the free atom's and the empty sheet's, less that of the deepest minimum that counts, which needn't lie on the path. A height is over the sheet's middle plane, as that lies about the atom. The solid metal is hcp Y.", "empty_sheet": {"cell": "Nb16S31", "unstrained_lattice_constant_A": 3.332, "faces_are_alike": false, "widest_straight_channel_radius_to_the_nuclei_A": 1.91, "cell_moment_muB": {"rev-vdW-DF2": 0.0, "r²SCAN+rVV10": 0.02, "RPBE": 0.0}, "work_function_of_the_upper_face_eV": 6.08, "about": "This is the lowest form that was found from starts near the plain cut. One whose atoms have hopped to other sites could be lower.", "largest_move_as_the_opening_relaxed_A": 0.56}, "free_atom_moment_muB": {"rev-vdW-DF2": 1.0, "r²SCAN+rVV10": 1.0, "RPBE": 1.0}, "energies": {"barrier_from_above_eV": {"rev-vdW-DF2": 2.77, "r²SCAN+rVV10": 2.89, "RPBE": 2.69}, "barrier_from_below_eV": {"rev-vdW-DF2": 2.98, "r²SCAN+rVV10": 3.21, "RPBE": 2.91}, "binding_energy_eV": {"rev-vdW-DF2": 6.41, "r²SCAN+rVV10": 6.68, "RPBE": 5.77}, "top_over_the_free_atom_eV": {"rev-vdW-DF2": -3.43, "r²SCAN+rVV10": -3.47, "RPBE": -2.86}, "deepest_minimum_over_the_solid_metal_eV": {"rev-vdW-DF2": -2.18}, "top_over_the_solid_metal_eV": {"rev-vdW-DF2": 0.8}, "deepest_minimum_over_an_adatom_on_the_perfect_sheet_eV": {"rev-vdW-DF2": 0.78, "r²SCAN+rVV10": 0.34, "RPBE": 0.63}, "top_over_an_adatom_on_the_perfect_sheet_eV": {"rev-vdW-DF2": 3.77, "r²SCAN+rVV10": 3.56, "RPBE": 3.54}}, "agreement": {"barrier_from_above": "The 3 functionals span 0.20 eV (7% of rev-vdW-DF2's value), and agree on the sign.", "binding_energy": "The 3 functionals span 0.91 eV (14% of rev-vdW-DF2's value), and agree on the sign.", "top_over_the_free_atom": "The 3 functionals span 0.61 eV (18% of rev-vdW-DF2's value), and agree on the sign."}, "rates": {"about": "log₁₀ of the passages a second of an atom at the upper landing, by Arrhenius's law with an assumed, and not calculated, attempt frequency of 10¹³ per second. It leaves out getting away on the far side, and the atom's leaving by easier ways.", "at_100_C": {"rev-vdW-DF2": -24.4, "r²SCAN+rVV10": -26.0, "RPBE": -23.3, "spread_in_decades": 2.7}, "at_400_C": {"rev-vdW-DF2": -7.7, "r²SCAN+rVV10": -8.6, "RPBE": -7.1, "spread_in_decades": 1.5}}, "landing_from_above": {"height_A": 2.51, "nearest_neighbours_A": {"S": [2.59, 2.59], "Nb": [3.1, 3.11, 3.73]}, "guest_hirshfeld_moment_muB": 0.0, "guest_bader_charge_e": 1.5, "largest_move_of_a_sheet_atom_A": 0.73, "cell_moment_muB": {"rev-vdW-DF2": 0.0, "r²SCAN+rVV10": 0.16, "RPBE": 0.02}, "work_function_of_the_upper_face_eV": 5.16}, "landing_from_below": {"height_A": -2.88, "nearest_neighbours_A": {"S": [2.46, 2.49, 2.49], "Nb": [3.45, 3.45, 3.54]}, "guest_hirshfeld_moment_muB": 0.0, "guest_bader_charge_e": 1.74, "largest_move_of_a_sheet_atom_A": 0.41, "cell_moment_muB": {"rev-vdW-DF2": 0.0, "r²SCAN+rVV10": 1.08, "RPBE": 0.93}, "work_function_of_the_upper_face_eV": 6.05}, "top_of_the_path": {"height_A": 0.04, "nearest_neighbours_A": {"S": [2.52, 2.59, 2.59, 2.66, 2.89], "Nb": [3.25, 3.25, 3.3, 3.45]}, "guest_hirshfeld_moment_muB": 0.0, "guest_bader_charge_e": 1.73, "sheet_bonds_opened": ["Nb–S from 2.38 to 4.43 Å", "Nb–S from 2.43 to 4.67 Å", "Nb–S from 2.50 to 4.32 Å", "Nb–S from 2.49 to 4.66 Å"], "sheet_bonds_made": ["Nb–S from 5.12 to 2.60 Å", "Nb–S from 3.93 to 2.47 Å"], "largest_move_of_a_sheet_atom_A": 2.55, "cell_moment_muB": {"rev-vdW-DF2": 0.0, "r²SCAN+rVV10": 0.61, "RPBE": 0.0}, "work_function_of_the_upper_face_eV": 5.67, "energy_of_bending_the_sheet_alone_eV": 4.87}, "lower_minimum_away_from_the_opening": {"under_the_deepest_that_counts_eV": 0.17, "height_A": 2.91, "from_the_axis_A": 3.89, "nearest_neighbours_A": {"S": [2.45, 2.48, 2.48], "Nb": [3.45, 3.46, 3.46]}}, "path": {"about": "From above to below, in rev-vdW-DF2, without the finer mesh. Energies count from the landing from above, and the images' include the smearing's entropy.", "steps": [{"minimum_eV": 0.0, "height_A": 2.51, "nearest_neighbours_A": {"S": [2.59, 2.59], "Nb": [3.1, 3.11, 3.73]}}, {"hop": "not climbed, as it looked far lower than the highest"}, {"minimum_eV": -0.05, "height_A": 1.8, "nearest_neighbours_A": {"S": [2.61, 2.63, 2.65, 3.12], "Nb": [3.29, 3.31, 3.71]}}, {"hop": "climbed", "top_eV": 2.8, "images_height_A": [1.8, 1.77, 1.66, 1.2, 0.74, 0.04, -0.65, -1.69, -1.82], "images_eV": [-0.05, 0.68, 1.0, 1.28, 2.36, 2.81, 2.65, 2.28, 1.85], "images_cell_moment_muB": [0, 0, 0, 0, 0, 0, 0, 0, 0]}, {"minimum_eV": 1.84, "height_A": -1.82, "nearest_neighbours_A": {"S": [2.56, 2.65, 2.66, 2.8, 2.87], "Nb": [3.25, 3.71]}}, {"hop": "climbed", "top_eV": 2.26, "images_height_A": [-1.82, -1.81, -1.89, -1.37, -0.98, -0.73, -0.81], "images_eV": [1.85, 2.05, 2.27, 2.22, 2.09, 2.07, 2.0], "images_cell_moment_muB": [0, 0, 0, 0, 0, 0, 0]}, {"minimum_eV": 1.99, "height_A": -0.81, "nearest_neighbours_A": {"S": [2.58, 2.69, 2.75, 2.81, 2.82, 2.85], "Nb": [3.23, 3.48, 3.56]}}, {"hop": "climbed", "top_eV": 2.19, "images_height_A": [-0.81, -1.42, -2.16, -2.33, -2.94, -2.76, -2.27, -2.27, -2.11], "images_eV": [2.0, 2.19, 1.8, 1.72, 1.66, 1.33, 0.77, 0.77, -0.05], "images_cell_moment_muB": [0, 0, 0, 0, 0, 0, 0, 0, 0]}, {"minimum_eV": -0.05, "height_A": -2.11, "nearest_neighbours_A": {"S": [2.6, 2.63, 2.64, 3.14], "Nb": [3.3, 3.3, 3.71]}}, {"hop": "climbed", "top_eV": 0.03, "images_height_A": [-2.11, -2.71, -2.73, -2.8, -2.88], "images_eV": [-0.05, 0.03, -0.03, -0.12, -0.2], "images_cell_moment_muB": [0, 0, 0, 0, 0]}, {"minimum_eV": -0.19, "height_A": -2.88, "nearest_neighbours_A": {"S": [2.46, 2.49, 2.49], "Nb": [3.45, 3.45, 3.54]}}], "crosses_this_far_from_the_axis_A": 1.8, "higher_paths_tops_eV": [2.98]}, "structures": {"about": "Cartesian positions in Å, from rev-vdW-DF2, of the guest and of 24 of the sheet's atoms about its way.", "cell": [[13.329, 0.0, 0.0], [-6.664, 11.543, 0.0], [0.0, 0.0, 17.0]], "empty": ["Nb -1.89 1.09 -0.05", "S 0.00 0.00 -1.00", "Nb -3.37 3.80 0.00", "S -1.65 2.89 1.57", "S -1.70 2.93 -1.62", "Nb 0.01 -2.19 -0.06", "S 1.67 -2.87 1.56", "S 1.69 -2.93 -1.63", "Nb 1.90 1.09 -0.06", "S 3.32 -0.01 1.56", "S 3.38 0.00 -1.63", "Nb 0.00 3.83 -0.02", "S 1.65 2.88 1.57", "S 1.69 2.93 -1.63", "Nb 3.33 -1.92 -0.03", "Nb 3.37 3.80 0.00", "Nb -4.98 1.02 0.00", "S -3.33 -0.01 1.57", "S -3.38 0.00 -1.62", "S -5.02 2.90 1.59", "S -5.03 2.90 -1.58", "Nb -3.31 -1.92 -0.02", "S -1.67 -2.87 1.57", "S -1.69 -2.93 -1.63"], "landing_from_above": ["Y -0.01 0.98 2.38", "Nb -1.65 0.97 -0.26", "S 0.01 -0.03 -1.73", "Nb -3.32 3.84 0.04", "S -1.65 2.81 1.57", "S -1.68 2.96 -1.62", "Nb 0.00 -1.96 -0.17", "S 1.60 -2.78 1.53", "S 1.69 -2.92 -1.62", "Nb 1.66 0.97 -0.24", "S 3.12 -0.01 1.54", "S 3.39 -0.02 -1.64", "Nb 0.01 3.85 0.00", "S 1.65 2.80 1.59", "S 1.68 2.95 -1.62", "Nb 3.31 -1.92 -0.03", "Nb 3.30 3.82 0.04", "Nb -4.95 0.96 0.06", "S -3.11 0.00 1.52", "S -3.38 -0.02 -1.64", "S -4.98 2.88 1.63", "S -5.00 2.89 -1.49", "Nb -3.31 -1.92 -0.04", "S -1.59 -2.78 1.53", "S -1.69 -2.92 -1.63"], "landing_from_below": ["Y 0.00 1.77 -2.91", "Nb -1.77 1.01 -0.05", "S 0.00 -0.15 -1.38", "Nb -3.35 3.85 0.02", "S -1.63 2.85 1.52", "S -1.79 2.96 -1.65", "Nb 0.00 -2.08 0.06", "S 1.68 -2.87 1.62", "S 1.65 -2.92 -1.56", "Nb 1.77 1.01 -0.05", "S 3.29 0.01 1.56", "S 3.33 -0.01 -1.63", "Nb 0.00 3.88 -0.06", "S 1.63 2.85 1.52", "S 1.78 2.96 -1.65", "Nb 3.30 -1.91 -0.01", "Nb 3.35 3.86 0.02", "Nb -4.96 0.97 -0.02", "S -3.29 0.01 1.55", "S -3.33 -0.01 -1.63", "S -5.00 2.87 1.57", "S -5.03 2.90 -1.55", "Nb -3.30 -1.91 -0.01", "S -1.68 -2.87 1.62", "S -1.65 -2.92 -1.56"], "top_of_the_path": ["Y -1.01 1.52 -0.13", "Nb -3.87 0.88 -1.65", "S 0.44 -0.15 -1.47", "Nb -3.42 3.97 0.16", "S -1.63 3.24 1.70", "S -2.28 2.67 -1.99", "Nb 0.11 -2.21 -0.43", "S 1.63 -2.76 1.42", "S 1.89 -3.11 -1.75", "Nb 2.20 0.95 -0.15", "S 3.38 -0.11 1.60", "S 3.73 0.01 -1.67", "Nb 0.42 4.21 1.01", "S 1.85 2.54 1.90", "S 1.27 3.00 -1.09", "Nb 3.42 -1.98 -0.08", "Nb 3.37 3.78 0.17", "Nb -5.29 1.27 0.68", "S -3.14 0.11 0.60", "S -3.25 -0.93 -2.89", "S -4.97 3.20 1.97", "S -5.14 2.96 -1.26", "Nb -3.29 -2.04 -0.62", "S -1.62 -2.67 1.19", "S -1.52 -3.20 -1.92"]}, "run_times": ["relaxation with rev-vdW-DF2 in our DFT code (3 atoms): 11 s on 8 vCPUs (AMD EPYC).", "starting structures, relaxed by the learned potential PET-MAD-S 1.6 (47 atoms): 49 s on 4 vCPUs (AMD EPYC).", "rev-vdW-DF2 relaxations in our DFT code, with searches for lower electronic states, 26 runs (47 to 48 atoms): 53 to 364 s each on 16 vCPUs (AMD EPYC, Intel Xeon).", "a search for resting places and paths, by the learned potential PET-MAD-S 1.6 (48 atoms): 1,346 s on 8 vCPUs (AMD EPYC).", "rev-vdW-DF2 climbing elastic band in our DFT code, with a search for lower electronic states at its top, 5 runs (48 atoms): 277 to 2,583 s each on 16 vCPUs (AMD EPYC, Intel Xeon).", "single points in our DFT code, with searches for lower electronic states, by rev-vdW-DF2, r²SCAN+rVV10, RPBE, 6 runs (1 to 48 atoms): 60 to 2,384 s each on 16 vCPUs (AMD EPYC, AMD EPYC 9755, Intel Xeon).", "single points in our DFT code, with searches for lower electronic states, by rev-vdW-DF2 (47 atoms): 67 s on 16 vCPUs (AMD EPYC).", "rev-vdW-DF2 relaxation of the solid metal in our DFT code (2 atoms): 22 s on 8 vCPUs (AMD EPYC)."]}